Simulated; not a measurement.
{"formula": "Cd4Be3Si3O12Te", "space_group": "P-43n", "property": "infrared spectrum", "method": {"name": "r²SCAN, from the harmonic vibrations at Γ and the Born charges", "program": "dft", "known_error": "In our tests of r²SCAN on 200 measured infrared and Raman lines of 41 crystals, half of the frequencies were within 1.6% and nine in ten within 7%, soft ones worst, but no intensity was compared with a measurement."}, "notes": ["By symmetry, the optical modes are 4A1 + 10E, seen in Raman spectra alone; 18T2, seen in both Raman and infrared spectra; and 6A2 + 17T1, seen in neither.", "Only a few kinds of bond are examined in naming a mode's motion, so it may also stretch others.", "The lines are at their harmonic, transverse frequencies. Stability away from Γ wasn't calculated. Intensities are areas, averaged over directions and for a mole of the formula as it's written. A relative one has the largest as 100, and is null where symmetry forbids the line. Only the main shares of the kinetic energy are given.", "The values leave out spin–orbit coupling.", "The remaining notes are on the crystal's structure and ground state.", "The gap in r²SCAN is typically 20 to 30% too narrow, by our tests.", "With spin–orbit coupling a gap in r²SCAN is usually too narrow, so it needn't be nearer the real one than the gap without."], "caution": "The crystal's structure or ground state is in some doubt; see the notes after the results.", "structure": {"cell": {"a": 8.591}, "sites": [["Cd", "8e", 0.1857, 0.1857, 0.1857], ["Be", "6c", 0.25, 0.5, 0], ["Si", "6d", 0.25, 0, 0.5], ["O", "24i", 0.0626, 0.3538, 0.6464], ["Te", "2a", 0, 0, 0]], "relaxed_in": "r²SCAN", "starting_structure": "a calculated one from the Materials Project"}, "values": {"infrared_active_lines": 18, "strongest_line_cm-1": 913, "its_intensity_km_per_mol": 4169, "total_intensity_km_per_mol": 16551, "highest_polar_longitudinal_frequency_cm-1": 1005, "lines": [{"frequency_cm-1": 51, "symmetry": "T1", "relative_intensity": null, "raman_active": false, "kinetic_energy": "Cd 57%, Te 40%"}, {"frequency_cm-1": 72, "symmetry": "T2", "relative_intensity": 0, "raman_active": true, "kinetic_energy": "Cd 64%, Te 28%"}, {"frequency_cm-1": 78, "symmetry": "T1", "relative_intensity": null, "raman_active": false, "kinetic_energy": "Cd 80%"}, {"frequency_cm-1": 87, "symmetry": "T1", "relative_intensity": null, "raman_active": false, "kinetic_energy": "Cd 84%"}, {"frequency_cm-1": 104, "symmetry": "T2", "relative_intensity": 0, "raman_active": true, "kinetic_energy": "Cd 91%"}, {"frequency_cm-1": 112, "symmetry": "T2", "relative_intensity": 13, "raman_active": true, "kinetic_energy": "O 65%, Cd 23%"}, {"frequency_cm-1": 118, "symmetry": "E", "relative_intensity": null, "raman_active": true, "kinetic_energy": "Cd 85%"}, {"frequency_cm-1": 118, "symmetry": "E", "relative_intensity": null, "raman_active": true, "kinetic_energy": "Cd 98%"}, {"frequency_cm-1": 124, "symmetry": "A1", "relative_intensity": null, "raman_active": true, "kinetic_energy": "Cd 96%"}, {"frequency_cm-1": 146, "symmetry": "A2", "relative_intensity": null, "raman_active": false, "kinetic_energy": "Cd 98%"}, {"frequency_cm-1": 152, "symmetry": "T2", "relative_intensity": 0, "raman_active": true, "kinetic_energy": "O 69%, Si 19%"}, {"frequency_cm-1": 158, "symmetry": "T1", "relative_intensity": null, "raman_active": false, "kinetic_energy": "Te 53%, Cd 37%"}, {"frequency_cm-1": 161, "symmetry": "T2", "relative_intensity": 1, "raman_active": true, "kinetic_energy": "Te 54%, Cd 37%"}, {"frequency_cm-1": 175, "symmetry": "T1", "relative_intensity": null, "raman_active": false, "kinetic_energy": "O 78%"}, {"frequency_cm-1": 204, "symmetry": "T2", "relative_intensity": 9, "raman_active": true, "kinetic_energy": "O 69%, Cd 19%"}, {"frequency_cm-1": 205, "symmetry": "T1", "relative_intensity": null, "raman_active": false, "kinetic_energy": "O 78%"}, {"frequency_cm-1": 238, "symmetry": "E", "relative_intensity": null, "raman_active": true, "kinetic_energy": "O 67%, Si 19%"}, {"frequency_cm-1": 252, "symmetry": "A2", "relative_intensity": null, "raman_active": false, "kinetic_energy": "Si 47%, O 43%"}, {"frequency_cm-1": 261, "symmetry": "T1", "relative_intensity": null, "raman_active": false, "kinetic_energy": "O 94%"}, {"frequency_cm-1": 279, "symmetry": "A1", "relative_intensity": null, "raman_active": true, "kinetic_energy": "O 97%"}, {"frequency_cm-1": 308, "symmetry": "E", "relative_intensity": null, "raman_active": true, "kinetic_energy": "O 90%"}, {"frequency_cm-1": 312, "symmetry": "T1", "relative_intensity": null, "raman_active": false, "kinetic_energy": "O 62%, Si 27%"}, {"frequency_cm-1": 316, "symmetry": "T2", "relative_intensity": 0, "raman_active": true, "kinetic_energy": "O 53%, Si 32%"}, {"frequency_cm-1": 337, "symmetry": "T2", "relative_intensity": 0, "raman_active": true, "kinetic_energy": "O 81%"}, {"frequency_cm-1": 342, "symmetry": "T1", "relative_intensity": null, "raman_active": false, "kinetic_energy": "O 67%, Si 19%"}, {"frequency_cm-1": 382, "symmetry": "A2", "relative_intensity": null, "raman_active": false, "kinetic_energy": "O 85%"}, {"frequency_cm-1": 416, "symmetry": "T2", "relative_intensity": 5, "raman_active": true, "kinetic_energy": "O 65%, Si 28%"}, {"frequency_cm-1": 417, "symmetry": "T1", "relative_intensity": null, "raman_active": false, "kinetic_energy": "O 85%"}, {"frequency_cm-1": 432, "symmetry": "E", "relative_intensity": null, "raman_active": true, "kinetic_energy": "O 63%, Si 28%"}, {"frequency_cm-1": 490, "symmetry": "T2", "relative_intensity": 18, "raman_active": true, "kinetic_energy": "O 76%, Be 17%"}, {"frequency_cm-1": 493, "symmetry": "E", "relative_intensity": null, "raman_active": true, "kinetic_energy": "O 96%"}, {"frequency_cm-1": 496, "symmetry": "T1", "relative_intensity": null, "raman_active": false, "kinetic_energy": "O 61%, Be 21%, Si 16%"}, {"frequency_cm-1": 508, "symmetry": "T2", "relative_intensity": 58, "raman_active": true, "kinetic_energy": "O 69%, Be 16%"}, {"frequency_cm-1": 518, "symmetry": "A1", "relative_intensity": null, "raman_active": true, "kinetic_energy": "O 99%"}, {"frequency_cm-1": 540, "symmetry": "T2", "relative_intensity": 0, "raman_active": true, "kinetic_energy": "O 74%"}, {"frequency_cm-1": 555, "symmetry": "E", "relative_intensity": null, "raman_active": true, "kinetic_energy": "O 98%"}, {"frequency_cm-1": 579, "symmetry": "A2", "relative_intensity": null, "raman_active": false, "kinetic_energy": "O 96%"}, {"frequency_cm-1": 583, "symmetry": "T1", "relative_intensity": null, "raman_active": false, "kinetic_energy": "O 65%, Si 26%"}, {"frequency_cm-1": 653, "symmetry": "E", "relative_intensity": null, "raman_active": true, "kinetic_energy": "Be 67%, O 24%"}, {"frequency_cm-1": 701, "symmetry": "T2", "relative_intensity": 45, "raman_active": true, "kinetic_energy": "Be 78%", "motion": "stretches Be–O"}, {"frequency_cm-1": 705, "symmetry": "T1", "relative_intensity": null, "raman_active": false, "kinetic_energy": "Be 57%, O 40%"}, {"frequency_cm-1": 724, "symmetry": "A2", "relative_intensity": null, "raman_active": false, "kinetic_energy": "Be 77%, O 15%", "motion": "stretches Be–O"}, {"frequency_cm-1": 733, "symmetry": "T2", "relative_intensity": 31, "raman_active": true, "kinetic_energy": "Be 75%, O 17%", "motion": "stretches Be–O"}, {"frequency_cm-1": 755, "symmetry": "T1", "relative_intensity": null, "raman_active": false, "kinetic_energy": "Be 71%, O 21%", "motion": "stretches Be–O"}, {"frequency_cm-1": 764, "symmetry": "T2", "relative_intensity": 26, "raman_active": true, "kinetic_energy": "Be 69%, O 23%", "motion": "stretches Be–O"}, {"frequency_cm-1": 906, "symmetry": "A2", "relative_intensity": null, "raman_active": false, "kinetic_energy": "O 60%, Si 40%", "motion": "stretches Si–O"}, {"frequency_cm-1": 913, "symmetry": "T2", "relative_intensity": 100, "raman_active": true, "kinetic_energy": "O 66%, Si 33%", "motion": "stretches Si–O"}, {"frequency_cm-1": 921, "symmetry": "A1", "relative_intensity": null, "raman_active": true, "kinetic_energy": "O 100%", "motion": "stretches Si–O"}, {"frequency_cm-1": 924, "symmetry": "T2", "relative_intensity": 71, "raman_active": true, "kinetic_energy": "O 61%, Si 38%", "motion": "stretches Si–O"}, {"frequency_cm-1": 933, "symmetry": "T1", "relative_intensity": null, "raman_active": false, "kinetic_energy": "O 70%, Si 25%", "motion": "stretches Si–O"}, {"frequency_cm-1": 944, "symmetry": "T2", "relative_intensity": 20, "raman_active": true, "kinetic_energy": "O 62%, Si 38%", "motion": "stretches Si–O"}, {"frequency_cm-1": 945, "symmetry": "E", "relative_intensity": null, "raman_active": true, "kinetic_energy": "O 82%, Be 17%", "motion": "stretches Be–O and Si–O"}, {"frequency_cm-1": 962, "symmetry": "T1", "relative_intensity": null, "raman_active": false, "kinetic_energy": "O 72%, Be 15%", "motion": "stretches Si–O and Be–O"}, {"frequency_cm-1": 985, "symmetry": "E", "relative_intensity": null, "raman_active": true, "kinetic_energy": "O 67%, Si 32%", "motion": "stretches Si–O"}, {"frequency_cm-1": 1022, "symmetry": "T1", "relative_intensity": null, "raman_active": false, "kinetic_energy": "O 64%, Si 35%", "motion": "stretches Si–O"}]}, "ground_state": {"method": "r²SCAN", "program": "dft", "energy_above_hull_meV_per_atom": 0, "magnetic_order": "none"}, "notes_on_the_results": {"notes": ["The Born charges, as means over directions and each element's atoms, are 2.27 for Cd, 2.01 for Be, 3.13 for Si, −1.95 for O and −1.09 for Te. A line's dipole needn't follow from the mean Born charges, since their principal values run from −2.51 to −1.31 for O. A flat surface's strongest phonon polariton, at which the permittivity is −1, lies at 984 cm⁻¹.", "The remaining notes are on the crystal's structure and ground state.", "The ground state's band edges weren't searched for again with spin–orbit coupling, so its gap with that may be too wide."]}, "run_times": {"this_property": ["r²SCAN DFPT Γ-point phonons, permittivity and Born charges with their ground state (46 atoms, 3×3×3 k-mesh, further k-points of its own for the field's response): 4.6 min on 16 vCPUs (Intel Xeon)."]}}